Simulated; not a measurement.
{"formula": "HgNiCoF6", "space_group": "P-31c", "property": "electric field gradients and quadrupole couplings", "method": {"name": "r²SCAN+U (U = 2.4 eV on Ni and 2.3 eV on Co)", "program": "our DFT code", "known_error": "These runs use our DFT code's usual PAW data, as the ground state did."}, "notes": ["The gradients are for atoms at rest. Vzz is the tensor's principal value of largest size. A coupling is the size of eQVzz/h, for the isotope's tabulated quadrupole moment Q (Stone, IAEA, INDC(NDS)-0833, 2021).", "Spin–orbit coupling is left out, which can move the gradients at and beside Hg. In our tests it moved some heavy elements' by next to nothing, and Bi's in Bi₂Se₃ by over half.", "We haven't compared a gradient at Hg with measurement, so the known error doesn't cover it.", "The gradients are those of the magnetic state, whose order, uneven filling of the orbitals or slight distortion can give a site a gradient or an asymmetry that the structure's symmetry forbids. Where it makes a site's atoms differ, the largest is given. An NQR line leaves out the hyperfine field of that order, which would split it.", "The remaining notes are on the crystal's structure and ground state.", "In our tests on five chlorides and bromides, the gap in r²SCAN with a U was up to 1.5 eV too narrow. We have tested no fluoride, whose gap may be several eV too narrow.", "r²SCAN+U can choose the wrong magnetic order, or give one to a crystal that really has none."], "caution": "The crystal's structure or ground state is in some doubt; see the notes after the results.", "structure": {"cell": {"a": 5.308, "c": 9.676}, "sites": [["Hg", "2b", 0, 0, 0], ["Ni", "2c", "1/3", "2/3", 0.25], ["Co", "2d", "2/3", "1/3", 0.25], ["F", "12i", 0.0048, 0.3584, 0.1389]], "relaxed_in": "r²SCAN+U (U = 2.4 eV on Ni and 2.3 eV on Co)", "starting_structure": "a calculated one from the Alexandria database"}, "values": {"sites": {"Hg": {"Vzz_1e21_V_per_m2": -1.29, "asymmetry": 0.0, "Vzz_axis": "along c", "isotope": "201Hg", "quadrupole_coupling_size_MHz": 12.0, "highest_NQR_line_MHz": 6.02}, "Ni": {"Vzz_1e21_V_per_m2": 0.192, "asymmetry": 0.0, "isotope": "61Ni", "quadrupole_coupling_size_MHz": 0.75, "highest_NQR_line_MHz": 0.375}, "Co": {"Vzz_1e21_V_per_m2": 9.98, "asymmetry": 0.0, "isotope": "59Co", "quadrupole_coupling_size_MHz": 101, "highest_NQR_line_MHz": 21.7}, "F": {"Vzz_1e21_V_per_m2": -8.34, "asymmetry": 0.56}}}, "ground_state": {"method": "r²SCAN+U", "program": "our DFT code", "energy_above_hull_meV_per_atom": 26, "magnetic_order": "ferrimagnetic", "kind_of_order_is_decided_in_this_method": false}, "notes_on_the_results": {"notes": ["The gradient at Ni is less sure than the known error says. In our repeats of gradients over 0.3 × 10²¹ V/m² that passed our other checks, our DFT code's and VASP's sizes differed by over a quarter at 17 of 48 sites of Ni, against 4% of the sites of most other elements.", "The remaining notes are on the crystal's structure and ground state.", "The magnetic order is undecided, since the lowest states are too close to rank with confidence.", "The gap depends on the order: in r²SCAN+U and on the same k-points, another state, with opposed spins and no net moment, has a gap that is 0.05 eV wider.", "The electrons with a U may settle in several states, and this is the lowest that a search found in this cell."]}, "run_times": {"this_property": ["Our DFT code, r²SCAN+U single point with electric field gradients (18 atoms, 196 k-points, spin-polarised): 43 s on 4 vCPUs (Intel Xeon)."]}}